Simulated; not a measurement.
{"title": "an adsorbed RuF₂ taking F from the terrace, and leaving as RuF₃, on Ru(10-10) with 4 F on the cell's terrace", "sort": "a metal adatom's uptake of a ligand, and its desorption", "process": "chemical etching, by neutral molecules or atoms in a vacuum, with no ions, light or solvent", "equation": "*RuF₂ + *F → RuF₃(g)", "notation": "A star marks an atom or group that is bound to the metal, and (g) one molecule in the gas. The adatom is written with every ligand that touches it, whether or not that also touches the terrace.", "surface": "Ru(10-10), with one Ru adatom as *RuF₂, and 4 further F on the terrace in each cell (4.4 per nm²). A learned potential relaxed 240 arrangements, and DFT 3 of the lowest that have just those ligands on the adatom, a further F near it and a whole terrace. The lowest that kept those ligands and the terrace in DFT is used, and another form may be lower.", "series": [{"series": "A metal's adatom takes a ligand from the terrace and desorbs (the element that it takes: F; the atoms of that element that it already has: 2; its other ligands, which are O atoms: 0; the atoms of that element on the cell's terrace: 4)", "what_changes": "the metal and its face", "here": "Ru on Ru(10-10)"}, {"series": "A metal's adatom takes a ligand from the terrace and desorbs (the metal and its face: Ru on Ru(10-10); the atoms of that element that it already has: 2; its other ligands, which are O atoms: 0; the atoms of that element on the cell's terrace: 4)", "what_changes": "the element that it takes", "here": "F"}, {"series": "A metal's adatom takes a ligand from the terrace and desorbs (the metal and its face: Ru on Ru(10-10); the element that it takes: F; its other ligands, which are O atoms: 0; the atoms of that element on the cell's terrace: 4)", "what_changes": "the atoms of that element that it already has", "here": 2}, {"series": "A metal's adatom takes a ligand from the terrace and desorbs (the metal and its face: Ru on Ru(10-10); the element that it takes: F; the atoms of that element that it already has: 2; the atoms of that element on the cell's terrace: 4)", "what_changes": "its other ligands, which are O atoms", "here": 0}, {"series": "A metal's adatom takes a ligand from the terrace and desorbs (the metal and its face: Ru on Ru(10-10); the element that it takes: F; the atoms of that element that it already has: 2; its other ligands, which are O atoms: 0)", "what_changes": "the atoms of that element on the cell's terrace", "here": 4}], "method": {"slab": "The slab was cut from the bulk crystal, with 8 atomic layers. The lowest 4 are held at the bulk's places. For this record DFT relaxed all but the 32 held atoms of the slab's 71 (Ru₆₅F₆), in a periodic cell of 10.79 by 10.07 Å at 122° (0.92 nm²) that is 22.5 Å high.", "dft": "Plane-wave PAW DFT, with a cutoff of 570 eV (around which the plane waves fade out), a 3×3 mesh of k-points centred on Γ, Gaussian smearing of 0.2 eV and a dipole correction. Each gas is one molecule in a box, at the same cutoff. Structures were converged on r²SCAN+rVV10's own forces, to 0.03 eV/Å unless a doubt says otherwise, by our optimiser, in which a learned potential only chooses the next point. Each energy is then a single point with a search for lower electronic states, magnetic ones included.", "search": "Paths were searched with the potential PET-MAD (PET-MAD-S 1.6, learned from r²SCAN without spin), with D3(BJ) added. From 4 choices of reacting atoms it relaxed 392 poses with the bonds half made, tried to climb from 30 of them to saddles, and drove the bonds from 40 other starts, and found 55 paths, repeats included. The choices were of these sorts: with F pulled along the terrace; with F pulled off the terrace. 8 of the lowest paths were then tried in DFT. The record gives the lowest, preferring those without side reactions. Each saddle has a negative curvature in DFT, and was followed down on both sides. A lower path, or another reaction altogether, may exist. Beside those counts, a second search from 61 new starts, with another learned potential, offered DFT three further paths. The path that is given came from it. Lastly, a learned potential tried 253 hops, turns and uptakes, in search of a lower route, with any minima that the terrace's symmetry or an exchange of like atoms relates taken as one. That gave none.", "zero_point_terms": "They are harmonic, from the vibrations of 9 atoms at and around the reacting bonds, with all the others held.", "warnings": "The optimiser's points go through the program's interface for dynamics, which can warn of a trajectory's energy whenever the search jumps to an unrelated structure. A real change of electronic state at a given structure shows against its single point, and is then listed as a doubt."}, "known_errors": ["This sort of step hasn't been checked against measurements. In a related check of 14 measured bonds of H, O, Cl and I atoms to metals, r²SCAN+rVV10 overbound by a mean 12% (28% in the four with a halogen), where RPBE erred by 5%.", "In 25 such steps whose site and path were searched again, from other seeds and harder, the barrier moved by a mean 0.09 eV (16%). It fell by 0.1 to 0.2 eV in four, and rose by 0.1 to 0.5 eV in six. ", "Energies are electronic ones, extrapolated to no smearing, with no zero-point, thermal or entropy terms and no spin–orbit coupling. They hold for this slab and coverage, and the slab's size wasn't varied for this case.", "The adatom stands for one that a step edge, an ion or earlier etching has supplied, and the cost of making it isn't included. Real metals often etch through a thicker reacted layer, or as dimers and trimers, which weren't calculated."], "doubts": ["The leaving molecule has an open shell, for which semilocal DFT without spin–orbit coupling is less sure. That bears only on the energies to the gas.", "Some of these results are doubtful; see the notes after them."], "reacting_bonds": {"mechanism_searched": "The adatom binds one more F, which may also stay bound to the terrace. The path ends at the adsorbed RuF₃, if that has a minimum, and the desorption is then given only as an energy.", "bonds_to_form": ["Ru65–F68"], "bonds_free_to_break_or_stay": ["Ru62–F68", "Ru64–F68"]}, "outcome": "One saddle was found on the path. The step's largest rise is from the surface before the step to the products apart. At the path's end the new ligand is on 1 terrace atom.", "values": [{"quantity": "barrier", "definition": "The energy of the saddle less that of the surface before the step.", "eV": {"r²SCAN+rVV10": 0.1, "rev-vdW-DF2": 0.09, "RPBE": 0.06}, "agreement": "The slab's 2 methods with dispersion span 0.01 eV.", "zero_point_term_to_add_eV": {"r²SCAN+rVV10": -0.01}}, {"quantity": "reverse barrier", "definition": "The energy of the saddle less that of the path's end.", "eV": {"r²SCAN+rVV10": 0.08, "rev-vdW-DF2": 0.05, "RPBE": 0.02}, "agreement": "The slab's 2 methods with dispersion span 0.03 eV.", "zero_point_term_to_add_eV": {"r²SCAN+rVV10": 0.0}}, {"quantity": "largest rise", "definition": "Each method's own largest rise from one state to a later one, between the reactants and the products, among the states that it calculated. In r²SCAN+rVV10 it's from the surface before the step to the products apart.", "eV": {"r²SCAN+rVV10": 4.73, "rev-vdW-DF2": 4.79, "RPBE": 3.29}, "agreement": "The slab's 2 methods with dispersion span 0.06 eV, or 1% of r²SCAN+rVV10's value.", "zero_point_term_to_add_eV": {"r²SCAN+rVV10": -0.03}}, {"quantity": "reaction energy", "definition": "The energy of the products apart less that of the surface before the step. It's negative where the step releases energy. The surface after is the lowest of 3 relaxed forms.", "eV": {"r²SCAN+rVV10": 4.73, "rev-vdW-DF2": 4.79, "RPBE": 3.29}, "agreement": "The slab's 2 methods with dispersion agree on the sign, and span 0.06 eV, or 1% of r²SCAN+rVV10's value. RPBE, without dispersion, has the same sign as r²SCAN+rVV10.", "zero_point_term_to_add_eV": {"r²SCAN+rVV10": -0.03}}, {"quantity": "reaction energy before anything leaves", "definition": "The energy of the path's end less that of the surface before the step. The path's end may not be the adsorbed product's lowest form.", "eV": {"r²SCAN+rVV10": 0.03, "rev-vdW-DF2": 0.04, "RPBE": 0.04}, "agreement": "The slab's 2 methods with dispersion agree on the sign, and span 0.01 eV.", "zero_point_term_to_add_eV": {"r²SCAN+rVV10": -0.01}}, {"quantity": "desorption energy of what leaves", "definition": "The energy of the products apart less that of the path's end. It includes the surface's relaxation afterwards, and no barrier to it was searched for. The path's end may not be the adsorbed product's lowest form.", "eV": {"r²SCAN+rVV10": 4.71, "rev-vdW-DF2": 4.75, "RPBE": 3.26}, "agreement": "The slab's 2 methods with dispersion agree on the sign, and span 0.04 eV, or 1% of r²SCAN+rVV10's value. RPBE, without dispersion, has the same sign as r²SCAN+rVV10.", "zero_point_term_to_add_eV": {"r²SCAN+rVV10": -0.02}}], "rate_constants": {"about": "log₁₀ of rates in s⁻¹ over one saddle at one site, by harmonic transition-state theory. Each takes its method's energies, and r²SCAN+rVV10's quantum vibrations of the atoms that the zero-point terms cover, with those under 50 cm⁻¹ raised to that. The spread is that of the methods with dispersion. It isn't the whole error, since tunnelling, other paths, anharmonic motion and the other atoms' entropy are left out. None is given where a barrier is too low for the theory, or from a molecule that the method binds by under 3kT. They haven't been checked against measurements, and aren't rates of growth or etching.", "tables": [{"of": "From the surface before the step over the saddle. The products lie above this saddle, so the whole step can be far slower.", "rates": [{"celsius": 25, "log10_per_second": {"r²SCAN+rVV10": 11.1, "rev-vdW-DF2": 11.3, "RPBE": null}, "spread_in_decades": 0.2}, {"celsius": 250, "log10_per_second": {"r²SCAN+rVV10": 11.9, "rev-vdW-DF2": 12.0, "RPBE": null}, "spread_in_decades": 0.1}, {"celsius": 600, "log10_per_second": {"r²SCAN+rVV10": 12.3, "rev-vdW-DF2": 12.3, "RPBE": null}, "spread_in_decades": 0.0}]}, {"of": "Backwards from the path's end over the saddle.", "rates": [{"celsius": 25, "log10_per_second": {"r²SCAN+rVV10": 11.3, "rev-vdW-DF2": 11.8, "RPBE": null}, "spread_in_decades": 0.5}, {"celsius": 250, "log10_per_second": {"r²SCAN+rVV10": 11.9, "rev-vdW-DF2": null, "RPBE": null}}, {"celsius": 600, "log10_per_second": {"r²SCAN+rVV10": 12.2, "rev-vdW-DF2": 12.4, "RPBE": null}, "spread_in_decades": 0.2}]}]}, "notes": ["In the surface after the step the other adsorbed F atoms are in the lowest arrangement that was relaxed for this record, so the energies to the gas include their rearranging.", "A separate search found no form of the adsorbed product that lies more than 0.05 eV below the path's end in r²SCAN+rVV10.", "In rev-vdW-DF2 the atoms' moments differ much from r²SCAN+rVV10's in the surface before the step, the saddle, the path's end and the surface after the step.", "In RPBE the atoms' moments differ much from r²SCAN+rVV10's in the surface before the step, the saddle, the path's end and the surface after the step."], "states": {"about": "All of these are r²SCAN+rVV10's, unless a key names another method. An atom's number is its place in the cell, and a bonded neighbour is any atom within about 1.3 times the sum of the covalent radii, which at a saddle can be a mere contact. Energies count from the surface before the step, with any arriving gas far away. An imaginary wavenumber is from DFT's curvature along a direction that the optimiser's model gave, so its size is a lower limit. Atoms' moments are Hirshfeld's. Where a molecule has no bound empty level, its LUMO is a state of its box. A d band's centre is taken from 10 eV below the Fermi level to 5 eV above. The dipole is the whole cell's, and is positive where its positive end is on top.", "in_order": [{"state": "the surface before the step", "is": "a minimum", "energy_eV": 0.0, "lengths_Å": {"Ru65–F68": 3.21, "Ru62–F68": 2.09, "Ru64–F68": 2.13}, "bonded_neighbours_Å": {"Ru62": "F68 2.09, 9 Ru at 2.61 to 2.76", "Ru64": "F71 2.12, F68 2.13, 8 Ru at 2.62 to 2.76", "Ru65": "F66 1.99, F67 2.04, Ru55 2.41, Ru63 2.55, Ru62 2.74, Ru49 3.00, Ru61 3.10", "F68": "Ru62 2.09, Ru64 2.13"}, "bader_charges_e": {"Ru62": 0.26, "Ru64": 0.44, "Ru65": 0.64, "F68": -0.65}, "moments_muB": {"cell": 1.21, "Ru62": -0.13, "Ru64": 0.56, "Ru65": -0.79, "F68": 0.01}, "work_function_eV": 5.92, "d_band_centres_from_the_fermi_level_eV": {"Ru62": -1.86, "Ru64": -1.77, "Ru65": -1.51}, "cell's_moment_by_method_muB": {"r²SCAN+rVV10": 1.2, "rev-vdW-DF2": 0.0, "RPBE": 0.0}, "dipole_e_Å": -0.52}, {"state": "the path's start", "is": "a minimum", "energy_eV": 0.0, "lengths_Å": {"Ru65–F68": 3.22, "Ru62–F68": 2.09, "Ru64–F68": 2.13}}, {"state": "the saddle", "is": "a saddle", "energy_eV": 0.1, "lengths_Å": {"Ru65–F68": 2.84, "Ru62–F68": 1.96, "Ru64–F68": 2.72}, "angles_deg": {"Ru62–F68–Ru65": 66, "Ru64–F68–Ru65": 102}, "imaginary_wavenumber_per_cm": 97, "bonded_neighbours_Å": {"Ru62": "F68 1.96, 9 Ru at 2.59 to 2.73", "Ru64": "F71 2.12, 8 Ru at 2.61 to 2.73", "Ru65": "F66 2.00, F67 2.04, Ru55 2.42, Ru63 2.55, Ru62 2.71, Ru49 2.98, Ru61 3.13", "F68": "Ru62 1.96"}, "bader_charges_e": {"Ru62": 0.33, "Ru64": 0.32, "Ru65": 0.69, "F68": -0.64}, "moments_muB": {"cell": 0.21, "Ru62": -0.09, "Ru64": 0.76, "Ru65": -0.86, "F68": 0.0}, "work_function_eV": 6.04, "dipole_e_Å": -0.58}, {"state": "the path's end", "is": "a minimum", "energy_eV": 0.03, "lengths_Å": {"Ru65–F68": 2.19, "Ru62–F68": 2.05, "Ru64–F68": 3.25}, "bonded_neighbours_Å": {"Ru62": "F68 2.05, 9 Ru at 2.60 to 2.75", "Ru64": "F71 2.11, 8 Ru at 2.58 to 2.75", "Ru65": "F66 2.02, F67 2.07, F68 2.19, Ru55 2.41, Ru63 2.57, Ru62 2.65, Ru49 3.01, Ru61 3.14", "F68": "Ru62 2.05, Ru65 2.19"}, "bader_charges_e": {"Ru62": 0.26, "Ru64": 0.27, "Ru65": 0.82, "F68": -0.64}, "moments_muB": {"cell": 0.03, "Ru62": -0.06, "Ru64": 0.69, "Ru65": -0.99, "F68": -0.03}, "work_function_eV": 6.12, "dipole_e_Å": -0.62}, {"state": "the surface after the step", "is": "a minimum", "bonded_neighbours_Å": {"Ru62": "F71 2.10, 8 Ru at 2.61 to 2.75", "Ru64": "8 Ru at 2.58 to 2.75"}, "bader_charges_e": {"Ru62": 0.22, "Ru64": -0.02}, "moments_muB": {"cell": 0.0, "Ru62": -0.64, "Ru64": 0.65}, "work_function_eV": 5.77, "cell's_moment_by_method_muB": {"r²SCAN+rVV10": 0.0, "rev-vdW-DF2": 0.0, "RPBE": 0.0}, "dipole_e_Å": -0.44}, {"state": "the leaving gas", "is": "a molecule of RuF₃", "lengths_Å": {"Ru65–F68": 1.85}, "bonded_neighbours_Å": {"Ru65": "F66 1.83, F67 1.85, F68 1.85", "F68": "Ru65 1.85"}, "bader_charges_e": {"Ru65": 1.68, "F68": -0.58}, "moments_muB": {"molecule": 3.0, "Ru65": 2.42, "F67": 0.2, "F68": 0.2, "F66": 0.18}, "homo_lumo_gap_eV": {"r²SCAN+rVV10": 1.47}}]}, "structures": {"about": "Positions in Å of the reacting groups and the atoms that hold them, with the vacuum along +z. The minima and saddles are r²SCAN+rVV10's. The slab is periodic in its plane, so two bonded atoms may be printed a cell apart.", "the path's start": "Ru49 4.06 5.33 13.03; Ru55 1.33 5.32 12.91; Ru60 0.02 3.17 13.76; Ru61 0.05 7.40 13.80; Ru62 2.69 3.24 13.76; Ru63 2.69 7.42 13.73; Ru64 5.44 3.16 13.84; Ru65 2.02 5.46 15.22; F66 3.10 7.03 15.80; F67 0.56 4.09 15.58; F68 3.98 2.91 15.37", "the saddle": "Ru49 4.07 5.33 13.03; Ru55 1.34 5.31 12.91; Ru60 0.01 3.17 13.76; Ru61 0.05 7.39 13.81; Ru62 2.71 3.25 13.77; Ru63 2.69 7.41 13.74; Ru64 5.44 3.16 13.77; Ru65 2.04 5.43 15.22; F66 3.14 7.00 15.79; F67 0.55 4.09 15.57; F68 3.42 2.97 15.58", "the path's end": "Ru49 4.07 5.32 13.02; Ru55 1.33 5.33 12.90; Ru60 0.00 3.16 13.75; Ru61 0.05 7.38 13.81; Ru62 2.70 3.25 13.78; Ru63 2.70 7.39 13.76; Ru64 5.45 3.16 13.73; Ru65 2.01 5.37 15.21; F66 3.17 6.93 15.79; F67 0.40 4.12 15.53; F68 2.97 3.50 15.80"}, "notes_on_the_results": {"doubts": ["In r²SCAN+rVV10 this slab is slightly lower with weak magnetic moments, which are probably an artefact of the functional.", "The single point of the path's start has a force of 0.10 eV/Å, where the run that made its structure had 0.03.", "The program warned of the electronic state or energy of the path's start (unconfirmed state).", "The program warned of the electronic state or energy of the saddle (unconfirmed state).", "The program warned of the electronic state or energy of the path's end (unconfirmed state)."]}, "run_times": ["search for an adatom's site with the learned potential PET-MAD and D3(BJ), 2 runs (71 atoms): 680 to 941 s each on 16 vCPUs (AMD EPYC).", "r²SCAN+rVV10 relaxation, with the learned potential PET-MAD choosing the steps, 13 runs (67 to 71 atoms): 140 to 3,098 s each on 16 vCPUs (AMD EPYC, AMD EPYC 9755, Intel Xeon, Intel Xeon 6975P-C, Intel Xeon Platinum 8375C).", "r²SCAN+rVV10 single point, with a search for lower electronic states, 16 runs (67 to 71 atoms): 2,531 to 7,911 s each on 16 vCPUs (AMD EPYC, AMD EPYC 9755, Intel Xeon, Intel Xeon 6975P-C).", "r²SCAN+rVV10 relaxations of a molecule in the DFT code, from several shapes and spins (4 atoms): 2,422 s on 8 vCPUs (AMD EPYC).", "starts for a second search with the learned potential PET-MAD and D3(BJ), 2 runs (71 atoms): 346 to 348 s each on 8 vCPUs (AMD EPYC).", "searches for saddles and their ends with a learned potential, and not DFT, 7 runs (71 atoms): 20 to 71 s each on one shared H100.", "single points on a second search's paths with the learned potential PET-MAD and D3(BJ), 2 runs (71 atoms): 612 to 624 s each on 4 vCPUs (AMD EPYC).", "search for the step's paths with the learned potential PET-MAD and D3(BJ), 2 runs (71 atoms): 1,749 to 2,784 s each on 16 vCPUs (AMD EPYC).", "r²SCAN+rVV10 search for saddles and their ends in the DFT code, with the learned potential PET-MAD choosing the steps (71 atoms): 14,069 s on 16 vCPUs (AMD EPYC).", "relaxations with the learned potential PET-MAD and D3(BJ) (67 atoms): 425 s on 8 vCPUs (Intel Xeon).", "r²SCAN+rVV10 relaxation of a molecule in the DFT code, with the learned potential PET-MAD choosing the steps, 4 runs (4 atoms): 128 to 928 s each on 8 vCPUs (AMD EPYC 9755, Intel Xeon).", "r²SCAN+rVV10 single point of a molecule in the DFT code, with a search for lower electronic states, 2 runs (4 atoms): 77 to 131 s each on 8 vCPUs (AMD EPYC 9755, Intel Xeon).", "rev-vdW-DF2 single point of a molecule in the DFT code, with a search for lower electronic states (4 atoms): 53 s on 8 vCPUs (AMD EPYC).", "RPBE single point of a molecule in the DFT code, with a search for lower electronic states (4 atoms): 41 s on 8 vCPUs (Intel Xeon 6975P-C).", "rev-vdW-DF2 single point, with a search for lower electronic states, 2 runs (71 atoms): 412 to 931 s each on 16 vCPUs (AMD EPYC 9755, Intel Xeon).", "RPBE single point, with a search for lower electronic states, 2 runs (71 atoms): 300 to 1,023 s each on 16 vCPUs (AMD EPYC, AMD EPYC 9755).", "rev-vdW-DF2 single points on 3 structures in the DFT code, with a search for lower electronic states (71 atoms): 766 s on 16 vCPUs (AMD EPYC).", "RPBE single points on 3 structures in the DFT code, with a search for lower electronic states (71 atoms): 1,618 s on 16 vCPUs (Intel Xeon).", "r²SCAN+rVV10 force constants by finite differences in the DFT code, 4 runs (67 to 71 atoms): 3,869 to 4,881 s each on 16 vCPUs (AMD EPYC, AMD EPYC 9755).", "r²SCAN+rVV10 force constants by finite differences in the DFT code (4 atoms): 330 s on 8 vCPUs (AMD EPYC 9755).", "relaxations with a learned potential, and not DFT (71 atoms): 1 s on one shared H100."]}